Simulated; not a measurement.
{"formula": "C13H11N3O7", "space_group": "P2_1", "property": "spin–orbit splittings at the band edges", "method": {"name": "r²SCAN with spin–orbit coupling", "program": "dft", "known_error": "In our tests on 11 semiconductors with no atom heavier than tellurium, r²SCAN's split-off energies were typically 5% under the measured ones (in Carrier and Wei, arXiv:cond-mat/0403409), while its gaps are usually too narrow, and its spin splittings have had only one test against measurement (Sakano et al., arXiv:1205.3005)."}, "notes": ["The bands, and so the gap, were made self-consistent with spin–orbit coupling, with no atom moved.", "Coordinates of k are in the reciprocal axes of the conventional cell."], "caution": "The crystal's structure or ground state is in some doubt; see the notes after the results.", "structure": {"cell": {"a": 9.118, "b": 5.951, "c": 11.93, "beta": 95.25}, "sites": [["C", "2a", 0.0645, 0.0374, 0.3832], ["C", "2a", 0.0753, 0.8406, 0.3218], ["C", "2a", 0.1574, 0.0709, 0.4807], ["C", "2a", 0.1748, 0.6735, 0.3587], ["C", "2a", 0.1992, 1, 0.9611], ["C", "2a", 0.2246, 0.1218, 0.8657], ["C", "2a", 0.2515, 0.0661, 0.0686], ["C", "2a", 0.2601, 0.9074, 0.5151], ["C", "2a", 0.2687, 0.706, 0.456], ["C", "2a", 0.302, 0.323, 0.8777], ["C", "2a", 0.3275, 0.2676, 0.0773], ["C", "2a", 0.3245, 0.4685, 0.7774], ["C", "2a", 0.3525, 0.3979, 0.9848], ["H", "2a", -0.0142, 0.1661, 0.3546], ["H", "2a", 0.0058, 0.817, 0.2441], ["H", "2a", 0.1521, 0.2249, 0.5285], ["H", "2a", 0.1803, 0.5159, 0.3139], ["H", "2a", 0.1812, 0.0613, 0.784], ["H", "2a", 0.2304, 0.9699, 0.1423], ["H", "2a", 0.3508, 0.105, 0.6458], ["H", "2a", 0.357, 0.4974, 0.5698], ["H", "2a", 0.3603, 0.8283, 0.6769], ["H", "2a", 0.4087, 0.5574, 0.9959], ["H", "2a", 0.4726, 0.9438, 0.5876], ["O", "2a", 0.0392, 0.7621, 0.8577], ["O", "2a", 0.1038, 0.6763, 0.0316], ["O", "2a", 0.316, 0.3747, 0.6817], ["O", "2a", 0.3467, 0.6728, 0.7954], ["O", "2a", 0.3587, 0.2299, 0.27], ["O", "2a", 0.3714, 0.5486, 0.4912], ["O", "2a", 0.4282, 0.5416, 0.1973], ["N", "2a", 0.1076, 0.7983, 0.9489], ["N", "2a", 0.3754, 0.3519, 0.1897], ["N", "2a", 0.3665, 0.9462, 0.6116]], "relaxed_in": "r²SCAN+rVV10", "starting_structure": "a measured one from the Crystallography Open Database"}, "values": {"r²SCAN_gap_without_the_coupling_eV": 1.85, "r²SCAN_gap_with_the_coupling_eV": 1.85, "valence_top_at": "zone-boundary point k = (0.5, 0, −0.5)", "conduction_bottom_at": "zone-boundary point k = (0.5, 0, −0.5)", "valence_spin_splitting_meV": 0, "valence_spin_splitting_coefficient_α_eV_Å": "under 0.05", "conduction_spin_splitting_meV": 0, "conduction_spin_splitting_coefficient_α_eV_Å": "under 0.05"}, "ground_state": {"method": "r²SCAN+rVV10", "program": "dft", "energy_above_hull_meV_per_atom": 389, "magnetic_order": "none"}, "notes_on_the_results": {"notes": ["Without the coupling, neither edge is a threefold level that lies clear of the other bands, so no split-off energy is given.", "Spins at the valence edge: the band's two branches lie within 1 meV of each other. Near the zone-boundary point k = (0.5, 0, −0.5) they have no splitting that is linear in k, or one with a coefficient under 0.05 eV Å.", "Spins at the conduction edge: the band's two branches lie within 1 meV of each other. Near the zone-boundary point k = (0.5, 0, −0.5) they have no splitting that is linear in k, or one with a coefficient under 0.05 eV Å.", "The remaining notes are on the crystal's structure and ground state.", "Its volume ends 7% smaller than in the measured structure from which it began. The calculation leaves out thermal and zero-point expansion.", "In our tests on crystals of molecules, so narrow a gap in r²SCAN+rVV10 was typically 25 to 40% narrower than HSE06's, which may itself be too narrow."]}, "run_times": {"this_property": ["r²SCAN single point, 2 runs (68 atoms): 17 s (18 k-points) and 44 s (72 k-points) on 16 vCPUs (Intel Xeon).", "r²SCAN single point with band energies, 3 runs (68 atoms, 18 k-points): from 36 s (bands at 25 k-points) to 1.8 min (bands at 67 k-points) on 16 vCPUs (Intel Xeon), summing to 3.0 min.", "r²SCAN+SOC single point with band energies (68 atoms, 18 k-points, with a search for the band edges over many further k-points): 5.9 min on 16 vCPUs (Intel Xeon).", "Together these used 2.7 vCPU-hours."]}}